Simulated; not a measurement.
{"material": "amorphous SiO₂/largely crystalline HfO₂ with an oxide layer of 50% Be and 50% P", "family": "dipole layers between amorphous silica and largely crystalline hafnia", "design": {"dopant": "Be", "codopant": "P", "share": 50}, "added_cations_1e14_per_cm2": {"Be": 3.63, "P": 3.63}, "method": "Learned potentials made this structure. NEP89 quenched the two films, and PET-MAD relaxed them, and then, with every mass set to 25 u, melted the middle of the stack at 5000 K, held it at 3200 K for 4.5 ps, cooled it to 1400 K in 9 ps and then to 100 K, and relaxed it. r²SCAN at 500 eV (PAW, Γ point, dipole correction) then relaxed it for up to 12 steps, towards 0.12 eV/Å. Atoms tagged 0 stayed where the potentials put them, and those tagged 2 moved as one body. The undoped stacks' and crystalline oxides' values were calculated beforehand in the DFT code, with the same PAW files. A threshold shift is the vacuum step of a blank, which is the same stack with a layer of HfO₂, less this stack's. In trials with P alone, no chain of bonds joined the silica to the hafnia in 3 of 16 cells. The shift of such a cell is that of two separate faces with the oxide between them, and not of a bonded gate stack.", "check_against_measurements": "This method missed its check: for six elements, differences between mean shifts were 0.32 V off, where 0.25 was allowed and predicting no change gives 0.44. That supports a large change's direction, and not its size. The other quantities are unchecked. No measured shift was compared for Be. No measured shift was compared for P.", "limits": "There is no silicon channel, gate metal or fixed charge, and the layer was put at the interface by hand. The potentials have no explicit long-range electrostatics. PET-MAD's energies favour large dipoles more than r²SCAN's do, so it probably exaggerates differences between layers. The slab's free faces can set its gap. The melt's height is fixed by an assumed volume for each oxide, which the added thickness mostly repeats.", "note": "This is one small glass. Its step scatters from glass to glass by 0.6 to 1.2 V, depending on the layer, so only the mean of many is a prediction. A state's shares are as the DFT code divides it among the atoms, and another division would give other shares.", "zero_of_the_shifts": "The blank only adds HfO₂ to HfO₂, which should shift nothing, yet its vacuum step lies 0.26 ± 0.05 V from that of the stack with no layer, for an unknown cause. So the zero of these shifts is unsure by about that much, and those from the blank were mostly more negative than the measured ones. This layer's mean shift is negative from the blank and positive from the stack with no layer, so the calculation doesn't show which way it moves a threshold.", "threshold_shift_of_all_cells_V": {"mean": -0.254, "standard_error": 0.106, "cells": 126, "mean_from_the_stack_with_no_layer": 0.026}, "r2SCAN": {"vacuum_step_hafnia_less_silica_eV": -1.563, "slab_gap_eV": 4.021, "highest_filled_state_shares": {"Si": 0.0, "O": 0.95, "Hf": 0.04, "P": 0.01, "Be": 0.01}, "lowest_empty_state_shares": {"Si": 0.0, "O": 0.4, "Hf": 0.6, "P": 0.0, "Be": 0.0}, "threshold_shift_V": -0.22, "largest_force_left_eV_per_angstrom": 0.066, "dopants": {"Be": {"effective_coordination_number": 3.35, "oxygen_bond_angstrom": 1.593, "share_of_its_oxygens_on_Si": 0.08, "share_of_its_oxygens_on_Hf": 0.77}, "P": {"effective_coordination_number": 3.87, "oxygen_bond_angstrom": 1.542, "share_of_its_oxygens_on_Si": 0.0, "share_of_its_oxygens_on_Hf": 0.6}}, "Si_O_Si_bridges": 46, "oxygens_on_one_Si": 4, "O_O_bonds": 0}, "structure_from_the_learned_potentials": {"cell_angstrom": [10.5, 10.5, 29.0], "elements": "Si Si Si O O Si O Si O O O O O Si O Si O Si O O O Si O O Si O O O O O Si Si Si O Si Si O Si O O O O Si O Si O O O O O Si Si O O O Si Si O O O Si O O Si O O O O O O O O O O Hf O Hf Hf Hf O O Hf O O O O O O Hf Hf O Hf Hf O O Hf Hf O O Hf Hf Hf O O O Hf O Hf O Hf Hf O O O O O Hf O O Hf O O O O O O O O O O Hf O O O O O Hf O O Hf O O O Hf O P O O O O Be O O P O Be O Be O P O P O Be O O", "tags": "0111111110000101010111011111001000110011111001111100000000010000100101112111222211211221122121221212212121112212111211221111212112112221212222211111111111111111111111", "positions_angstrom": [[6.223, 4.49, 6.525], [6.241, 4.441, 9.599], [8.293, 2.394, 9.908], [4.273, 2.974, 12.213], [8.395, 7.035, 12.66], [1.291, 5.59, 10.767], [0.786, 5.113, 9.317], [9.951, 7.233, 12.28], [0.166, 5.814, 11.92], [4.187, 0.811, 5.874], [7.568, 8.087, 5.976], [6.368, 3.982, 8.053], [7.666, 4.291, 5.777], [4.493, 7.199, 12.164], [9.73, 7.758, 7.457], [4.511, 1.401, 11.986], [4.166, 2.169, 8.068], [6.353, 0.051, 14.0], [9.373, 4.705, 7.711], [7.09, 0.878, 15.208], [1.891, 9.674, 14.158], [2.541, 9.652, 12.666], [4.89, 8.663, 6.329], [7.988, 8.645, 19.937], [7.211, 8.105, 12.512], [6.862, 5.897, 9.948], [7.087, 8.425, 10.917], [7.897, 0.915, 10.535], [3.679, 10.112, 8.168], [10.27, 10.38, 7.185], [7.657, 0.354, 8.972], [9.988, 9.17, 8.199], [6.169, 7.696, 6.785], [6.127, 0.39, 8.35], [6.286, 7.409, 9.925], [3.871, 4.36, 11.498], [9.416, 6.224, 5.428], [9.2, 7.764, 5.922], [9.678, 3.214, 10.008], [2.297, 4.418, 11.205], [3.48, 8.327, 12.716], [10.113, 8.102, 10.882], [1.111, 8.458, 10.333], [8.571, 9.499, 8.876], [10.389, 3.931, 8.724], [4.784, 7.42, 10.568], [8.271, 1.768, 8.368], [7.1, 3.355, 10.42], [1.964, 7.071, 10.481], [7.399, 9.438, 13.432], [9.216, 4.729, 6.081], [3.746, 9.859, 6.548], [6.428, 7.874, 8.408], [5.076, 3.48, 5.919], [2.205, 9.547, 6.007], [0.645, 10.102, 5.852], [0.906, 2.618, 6.182], [0.977, 9.071, 8.819], [0.717, 1.18, 5.38], [4.708, 4.439, 10.11], [3.995, 2.358, 6.448], [5.842, 6.102, 6.487], [2.51, 2.918, 6.056], [4.596, 0.791, 8.831], [4.55, 0.989, 10.417], [0.59, 2.769, 7.802], [10.373, 3.712, 5.505], [1.7, 9.609, 11.3], [10.183, 8.895, 5.156], [5.846, 7.43, 13.018], [5.854, 0.959, 12.776], [4.12, 5.658, 12.439], [9.889, 4.629, 22.022], [2.037, 3.793, 16.541], [5.709, 0.357, 16.858], [2.4, 9.128, 19.328], [1.14, 0.494, 22.314], [6.389, 8.402, 23.411], [2.885, 3.156, 23.414], [6.389, 9.876, 22.022], [3.861, 1.953, 16.043], [10.014, 2.432, 19.749], [6.388, 1.904, 21.829], [3.985, 9.969, 17.435], [1.375, 9.365, 16.574], [4.637, 1.859, 23.787], [1.139, 1.864, 23.787], [4.78, 3.069, 20.382], [6.66, 2.469, 19.816], [9.889, 3.158, 23.414], [2.89, 9.879, 22.028], [9.656, 7.234, 19.764], [6.386, 3.154, 23.413], [10.222, 6.24, 17.966], [1.139, 7.112, 23.787], [9.892, 8.407, 23.416], [10.419, 9.15, 15.17], [2.889, 1.906, 21.828], [9.563, 7.397, 15.866], [4.638, 0.492, 22.313], [4.636, 5.74, 22.307], [8.341, 10.16, 18.527], [6.392, 7.152, 21.825], [4.744, 8.348, 19.573], [8.135, 1.859, 23.785], [1.053, 10.334, 18.413], [9.013, 10.064, 16.408], [3.126, 2.257, 19.84], [8.14, 7.109, 23.78], [1.138, 5.745, 22.311], [6.57, 7.45, 19.376], [1.135, 4.306, 23.84], [8.106, 0.808, 20.198], [9.908, 1.041, 18.306], [4.985, 6.005, 17.604], [4.637, 4.3, 23.835], [1.328, 4.783, 18.336], [1.096, 6.238, 20.109], [9.895, 1.908, 21.83], [2.89, 8.404, 23.414], [9.412, 2.395, 15.748], [3.593, 7.397, 15.709], [8.055, 6.126, 20.184], [8.335, 3.408, 20.046], [8.137, 4.302, 23.836], [6.14, 4.137, 18.585], [9.891, 9.879, 22.027], [4.296, 0.548, 19.936], [3.518, 4.113, 18.539], [6.388, 4.626, 22.022], [2.959, 7.328, 19.738], [1.202, 0.875, 20.194], [4.64, 7.107, 23.78], [2.888, 7.156, 21.827], [9.899, 7.158, 21.828], [5.1, 9.979, 14.927], [8.137, 5.741, 22.309], [1.337, 3.498, 19.883], [2.886, 4.628, 22.025], [8.139, 0.49, 22.314], [4.641, 9.549, 23.838], [8.137, 9.551, 23.839], [1.141, 9.554, 23.844], [3.258, 9.227, 15.66], [4.704, 5.813, 20.001], [4.847, 4.896, 18.69], [2.529, 6.481, 17.963], [3.325, 0.555, 12.652], [8.763, 5.047, 16.29], [0.36, 2.975, 13.654], [8.653, 0.833, 15.57], [0.068, 8.077, 13.485], [7.917, 6.997, 17.737], [2.475, 2.334, 16.48], [6.851, 1.455, 18.023], [9.368, 3.685, 16.705], [1.365, 1.6, 15.58], [4.002, 9.73, 19.125], [6.59, 9.351, 17.785], [9.056, 6.41, 16.897], [10.13, 8.985, 18.829], [0.06, 2.018, 14.702], [10.189, 3.647, 17.984], [3.696, 6.572, 16.933], [9.95, 0.611, 14.351], [2.239, 1.654, 17.884]]}, "structure_after_r2SCAN": {"cell_angstrom": [10.5, 10.5, 29.0], "elements": "Si Si Si O O Si O Si O O O O O Si O Si O Si O O O Si O O Si O O O O O Si Si Si O Si Si O Si O O O O Si O Si O O O O O Si Si O O O Si Si O O O Si O O Si O O O O O O O O O O Hf O Hf Hf Hf O O Hf O O O O O O Hf Hf O Hf Hf O O Hf Hf O O Hf Hf Hf O O O Hf O Hf O Hf Hf O O O O O Hf O O Hf O O O O O O O O O O Hf O O O O O Hf O O Hf O O O Hf O P O O O O Be O O P O Be O Be O P O P O Be O O", "tags": "0111111110000101010111011111001000110011111001111100000000010000100101112111222211211221122121221212212121112212111211221111212112112221212222211111111111111111111111", "positions_angstrom": [[6.223, 4.49, 6.525], [6.298, 4.42, 9.598], [8.324, 2.368, 9.899], [4.338, 2.91, 12.228], [8.548, 6.98, 12.661], [1.392, 5.569, 10.726], [0.831, 5.078, 9.304], [10.098, 7.203, 12.285], [0.302, 5.79, 11.906], [4.187, 0.811, 5.874], [7.568, 8.087, 5.976], [6.368, 3.982, 8.053], [7.666, 4.291, 5.777], [4.662, 7.097, 12.187], [9.73, 7.758, 7.457], [4.653, 1.354, 11.997], [4.166, 2.169, 8.068], [6.621, 0.042, 13.941], [9.373, 4.705, 7.711], [7.448, 0.807, 15.132], [2.151, 9.548, 14.179], [2.727, 9.548, 12.658], [4.89, 8.663, 6.329], [8.443, 8.514, 19.882], [7.371, 8.047, 12.479], [6.976, 5.857, 9.904], [7.214, 8.352, 10.89], [7.926, 0.894, 10.523], [3.679, 10.112, 8.168], [10.27, 10.38, 7.185], [7.657, 0.35, 8.962], [9.988, 9.17, 8.199], [6.169, 7.696, 6.785], [6.127, 0.39, 8.35], [6.384, 7.36, 9.91], [3.956, 4.304, 11.518], [9.416, 6.224, 5.428], [9.2, 7.764, 5.922], [9.701, 3.195, 10.007], [2.398, 4.406, 11.181], [3.633, 8.209, 12.718], [10.219, 8.095, 10.902], [1.199, 8.441, 10.314], [8.571, 9.499, 8.876], [10.389, 3.931, 8.724], [4.904, 7.331, 10.589], [8.279, 1.759, 8.355], [7.136, 3.323, 10.417], [2.045, 7.045, 10.4], [7.605, 9.412, 13.324], [9.216, 4.729, 6.081], [3.746, 9.859, 6.548], [6.428, 7.874, 8.408], [5.076, 3.48, 5.919], [2.205, 9.547, 6.007], [0.645, 10.102, 5.852], [0.906, 2.618, 6.182], [0.977, 9.071, 8.819], [0.717, 1.18, 5.38], [4.781, 4.42, 10.133], [3.995, 2.358, 6.448], [5.842, 6.102, 6.487], [2.51, 2.918, 6.056], [4.596, 0.791, 8.831], [4.617, 0.972, 10.42], [0.59, 2.769, 7.802], [10.373, 3.712, 5.505], [1.864, 9.538, 11.304], [10.183, 8.895, 5.156], [6.02, 7.364, 13.015], [6.032, 0.966, 12.765], [4.26, 5.57, 12.483], [10.398, 4.495, 22.003], [2.473, 3.682, 16.536], [6.137, 0.207, 16.836], [2.87, 8.982, 19.338], [1.649, 0.36, 22.296], [6.898, 8.269, 23.393], [3.394, 3.022, 23.396], [6.898, 9.742, 22.004], [4.268, 1.836, 16.012], [10.48, 2.286, 19.729], [6.897, 1.77, 21.811], [4.403, 9.836, 17.408], [1.761, 9.249, 16.583], [5.146, 1.726, 23.768], [1.647, 1.73, 23.769], [5.268, 2.949, 20.387], [7.136, 2.342, 19.79], [10.397, 3.024, 23.396], [3.399, 9.745, 22.01], [10.146, 7.136, 19.765], [6.894, 3.021, 23.395], [10.646, 6.109, 17.98], [1.648, 6.978, 23.769], [10.4, 8.273, 23.398], [10.77, 9.055, 15.185], [3.398, 1.773, 21.81], [10.003, 7.286, 15.903], [5.147, 0.359, 22.295], [5.145, 5.607, 22.289], [8.783, 10.045, 18.488], [6.9, 7.019, 21.806], [5.222, 8.216, 19.529], [8.643, 1.726, 23.767], [1.527, 10.201, 18.415], [9.358, 9.991, 16.364], [3.608, 2.146, 19.828], [8.648, 6.976, 23.762], [1.647, 5.612, 22.293], [7.044, 7.296, 19.341], [1.643, 4.173, 23.822], [8.605, 0.689, 20.176], [10.382, 0.901, 18.275], [5.411, 5.837, 17.539], [5.146, 4.167, 23.817], [1.771, 4.65, 18.34], [1.59, 6.103, 20.101], [10.403, 1.775, 21.812], [3.398, 8.271, 23.396], [9.812, 2.295, 15.745], [3.995, 7.311, 15.698], [8.564, 6.012, 20.163], [8.808, 3.279, 20.036], [8.646, 4.168, 23.818], [6.602, 3.989, 18.535], [10.4, 9.745, 22.009], [4.782, 0.426, 19.88], [3.981, 3.968, 18.539], [6.896, 4.492, 22.004], [3.444, 7.185, 19.709], [1.686, 0.75, 20.186], [5.149, 6.974, 23.762], [3.396, 7.022, 21.809], [10.408, 7.024, 21.81], [5.428, 9.914, 14.894], [8.646, 5.607, 22.291], [1.803, 3.371, 19.886], [3.394, 4.495, 22.007], [8.647, 0.357, 22.296], [5.15, 9.416, 23.82], [8.646, 9.417, 23.821], [1.65, 9.421, 23.826], [3.617, 9.128, 15.638], [5.216, 5.686, 19.953], [5.313, 4.752, 18.645], [2.976, 6.344, 17.939], [3.532, 0.437, 12.677], [9.238, 4.915, 16.26], [0.792, 2.89, 13.678], [9.02, 0.751, 15.495], [0.255, 8.039, 13.468], [8.302, 6.816, 17.688], [2.891, 2.218, 16.469], [7.3, 1.304, 18.002], [9.806, 3.558, 16.708], [1.762, 1.485, 15.585], [4.464, 9.591, 19.098], [7.032, 9.213, 17.733], [9.49, 6.268, 16.897], [10.578, 8.871, 18.801], [0.46, 1.919, 14.701], [10.644, 3.516, 17.977], [4.119, 6.428, 16.888], [10.32, 0.536, 14.322], [2.674, 1.541, 17.876]]}, "run_times": ["melt and quench of 2 cells with the learned potential PET-MAD, 64 runs (166 atoms): 2,256 to 5,092 s each on 4 vCPUs (AMD EPYC, Intel Xeon).", "r²SCAN relaxation, 126 runs (166 atoms): 120 to 810 s each on 16 vCPUs (AMD EPYC, Intel Xeon).", "HSE06 single point, 4 runs (166 atoms): 592 to 668 s each on 16 vCPUs (AMD EPYC, Intel Xeon)."]}